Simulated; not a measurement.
{"material": "amorphous SiO₂/largely crystalline HfO₂ with an oxide layer of 50% Ge and 50% Nb", "family": "dipole layers between amorphous silica and largely crystalline hafnia", "design": {"dopant": "Nb", "codopant": "Ge", "share": 50}, "added_cations_1e14_per_cm2": {"Ge": 3.63, "Nb": 3.63}, "method": "Learned potentials made this structure. NEP89 quenched the two films, and PET-MAD relaxed them, and then, with every mass set to 25 u, melted the middle of the stack at 5000 K, held it at 3200 K for 4.5 ps, cooled it to 1400 K in 9 ps and then to 100 K, and relaxed it. r²SCAN in our DFT code at 500 eV (PAW, Γ point, dipole correction) then relaxed it for up to 12 steps, towards 0.12 eV/Å. Atoms tagged 0 stayed where the potentials put them, and those tagged 2 moved as one body. The undoped stacks' and crystalline oxides' values were calculated beforehand in our DFT code, with the same PAW files. A threshold shift is the vacuum step of a blank, which is the same stack with a layer of HfO₂, less this stack's.", "check_against_measurements": {"summary": "This method missed its check against measured shifts twice. At first, against the stack with no layer, only three of La, Al, Y, Mg and Sc had the right sign, where four were asked. The blank was brought in after that, and Ti, Ta, Sr and three lanthanides were tried, the last with Y standing in for them in the melt. Differences between layers were then 0.32 V off (root mean square), where 0.25 was allowed and predicting no change gives 0.44. Against the blank, ten of the 11 shifts were too negative, and two of the three measured as positive weren't reproduced. The most negative shift was about twice the largest reported for it, and for the four new elements with negative measured shifts, differences were no better than predicting none. So the check supports a large change's direction, and not its size. Most measured doses are unknown, and two values are inferred from abstracts. The other elements, and the gap, thickness and energy, are unchecked.", "properties": {"threshold shift": {"bar": "missed, with differences between layers 0.32 V off, where 0.25 was allowed and predicting no change gives 0.44, and two of three measured positive shifts not reproduced", "least_change_taken_as_resolved": "0.75 V"}}}, "limits": "There is no silicon channel, gate metal or fixed charge, and the layer was put at the interface by hand. The potentials have no explicit long-range electrostatics. PET-MAD's energies favour large dipoles more than r²SCAN's do, so it probably exaggerates differences between layers. The slab's free faces can set its gap. The melt's height is fixed by an assumed volume for each oxide, which the added thickness mostly repeats.", "zero_of_the_shifts": "The blank only adds HfO₂ to HfO₂, which should shift nothing, yet its vacuum step lies 0.26 ± 0.05 V from that of the stack with no layer, for an unknown cause. So the zero of these shifts is unsure by about that much, and those from the blank were mostly more negative than the measured ones. This layer's mean shift is negative from the blank and positive from the stack with no layer, so the calculation doesn't show which way it moves a threshold.", "cells": 125, "threshold_shift_V": {"mean": -0.135, "standard_error": 0.064}, "added_thickness_angstrom": {"mean": 3.091, "standard_error": 0.025}, "slab_gap_r2SCAN_plus_HSE06_opening_eV": {"mean": 4.332, "standard_error": 0.045}, "energy_per_cation_from_crystalline_oxide_eV": {"mean": 0.145, "standard_error": 0.028}, "single_cells_shifts_V": [0.89, -0.12, 0.2, -0.37, -0.47, 0.52, -0.15, 0.29, 0.28, 0.02, 0.1, 0.25, -0.11, -0.39, -0.14, -0.57, 0.19, -0.35, 1.0, -0.82, -0.38, 0.48, 0.07, -1.62, -0.01, 0.09, -0.15, -0.63, 0.16, 0.16, -0.69, -1.06, -0.59, 0.71, 0.72, -0.95, -0.39, -0.16, -0.83, -0.64, 0.9, 0.21, -1.14, -0.29, 0.96, -0.48, 0.97, 0.33, 1.1, -0.45, -1.41, 0.26, 0.48, 0.44, -0.83, 0.18, -0.05, -0.52, -0.03, -3.06, -0.1, 0.11, -0.34, -0.29, -0.14, 0.15, -1.03, -0.79, -2.1, -0.09, 0.66, 0.06, -0.41, -0.59, -0.89, -1.69, -0.19, 0.41, -1.13, -0.09, -0.09, 0.6, -0.47, -0.83, 0.09, 0.2, -1.29, -0.87, 0.15, -1.33, 0.99, -0.32, 0.53, 0.16, -0.11, 0.59, -0.47, -0.78, -0.51, -0.57, -0.04, -1.17, 1.1, -0.04, -0.22, 0.19, 0.39, -0.34, -0.33, -0.28, -0.35, -0.25, 1.86, 0.13, -0.65, -0.55, 0.36, 1.18, 0.64, 1.24, -0.76, 1.28, 0.04, -0.04, 0.41], "report": "Means over 125 cells, each ± its standard error. Learned potentials melted, quenched and relaxed them, and r²SCAN relaxed their middles further.\nLeft out: 3 because the gap was under 0.2 eV.\nThreshold shift from the blank: −0.14 ± 0.06 V. Single cells scatter by 0.72 V, with quartiles of −0.52, −0.11 and +0.25 V.\nThat is a dipole of −0.05 ± 0.02 D for each added cation, counted positive where the hafnia's side is positive.\nFrom the stack with no layer, the shift would be +0.12 ± 0.07 V. The check against measurements didn't settle which zero is better. The two zeros give opposite signs here.\nFormal ionic charges on the same atoms, with no electronic screening, would give −0.88 ± 0.36 V from the blank.\nIn 4 of the cells, HSE06 at fixed atoms moves the shift by −0.02 ± 0.03 V. That isn't included.\nNo measured shift was compared for Ge.\nNo measured shift was compared for Nb.\nGe: effective coordination number 4.1, with Ge–O bonds of 1.77 Å. Of its oxygens, 27% also bind Si and 48% Hf. Its depths have a standard deviation of 2.1 Å.\nNb: effective coordination number 4.6, with Nb–O bonds of 1.91 Å. Of its oxygens, 23% also bind Si and 52% Hf. Its depths have a standard deviation of 1.7 Å.\nAgainst the stack with no layer, Si–O–Si bridges change by −1.0 ± 0.2 a cell, and oxygens on just one Si by +2.0 ± 0.3. Against the blank, whose HfO₂ itself opens about two bridges, they change by +1.1 ± 0.2 and −2.1 ± 0.4.\nCells with an O–O bond: 1.\nThickness added to the stack with no layer: +3.09 ± 0.03 Å. The melt was held 2.87 Å taller, by an assumed 39.6 Å³ for each added cation with its oxygen, so this thickness mostly repeats an input.\nGap of the whole slab: 4.33 ± 0.04 eV, against 5.09 in the blank. It is r²SCAN's mean of 3.25 eV, plus the 1.09 eV that HSE06 adds in 4 of the cells.\nIn r²SCAN the highest filled state lies 95% on O, with 38% in the two unmelted outer layers. In r²SCAN the lowest empty state lies 59% on Nb, 33% on O, with 2% in the two unmelted outer layers. A state's shares are as our DFT code divides it among the atoms, and another division would give other shares.\nEnergy to take in a cation from GeO₂ (space group 136, relaxed in r²SCAN in VASP) and Nb₂O₅ (space group 15, relaxed in r²SCAN in VASP): +0.14 ± 0.03 eV. It includes what the fast quench leaves in the glass.\nr²SCAN's root mean square force on the melted atoms was 0.17 eV/Å before it relaxed them. The largest force left in a cell has a median of 0.09 eV/Å, and is at most 1.41.", "run_times": ["melt and quench of 2 cells with the learned potential PET-MAD, 64 runs (170 atoms): 2,487 to 5,472 s each on 4 vCPUs (AMD EPYC, Intel Xeon).", "r²SCAN relaxation in our DFT code, 128 runs (170 atoms): 121 to 1,749 s each on 16 vCPUs (AMD EPYC, Intel Xeon).", "HSE06 single point in our DFT code, 4 runs (170 atoms): 461 to 986 s each on 16 vCPUs (AMD EPYC, Intel Xeon)."]}